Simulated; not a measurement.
{"property": "hyperfine couplings of a paramagnetic defect, as ESR and ENDOR would see them", "host": "wurtzite AlN", "formula": "AlN", "defect": "Hf on a site of Al next to Y on a site of Al", "symbol": "Hf_Al–Y_Al", "charge": -1, "spin_S": "1", "method": "Every coupling is calculated by DFT, and not measured, in the plane-wave PAW program VASP 6.6.1 (a patched build), with the tensors as in Szász, Hornos, Marsman and Gali (Phys. Rev. B 88, 075202). Each is under its method's name: the screened hybrid HSE06; DD-PBE0, an unscreened hybrid with a share of 1/ε∞ = 0.236 of exact exchange (with ε∞ from r²SCAN in our DFT code); the meta-GGA r²SCAN; or the GGA PBEsol. With less exact exchange a trapped carrier tends to spread further. The cell has 160 sites, on r²SCAN's lattice from our DFT code, with the Γ point alone, a cutoff of 400 eV and the PAW files Al_GW, Hf_sv, N and Y_sv. The starting structure and the spin came from an earlier search over sites, shapes and spins, in r²SCAN and HSE06 in our DFT code. HSE06 relaxed it at that spin, aiming at forces under 0.05 eV/Å. Each method was then made self-consistent at that one structure and spin, from HSE06's orbitals. To show the one k-point's error, which is probably smaller in the hybrids, PBEsol was also run on a 2×2×2 Monkhorst–Pack mesh. The contact term includes VASP's perturbative term for the core's polarisation at N, which VASP finds with a GGA's potential in every method. It leaves out the frozen core's polarisation at Al, Hf and Y. No quadrupole coupling is given for Hf, as the field gradient there depends too much on the PAW file or on spin–orbit coupling. No zero-field splitting is given, since this method can't give one for spins on heavier atoms or on separate anions. The calculation is scalar-relativistic, with no spin–orbit coupling, and so has no g shift and no orbital term. It has no vibrations either. Nuclear spins, moments and abundances are from EasySpin's table, after Stone (IAEA INDC(NDS)-0658 and 0650).", "lab_check": "Couplings of a host's own d metal, or of a guest like it, with spin in its d shell are hardly checked, and may be as poor as those of other transition metals. For transition-metal guests' own nuclei, the method missed its check against 28 measured couplings: HSE06's median error in a coupling's size was 39%, with 8 within 30%. DD-PBE0's was 39%, r²SCAN's 51% and PBEsol's 48%. Even the 16 d³ and d⁵ ions of V to Fe, which have little orbital moment, were all too small in size in HSE06, by 30 to 57%. The 5 d⁷ and d⁸ ions of Co, Ni and Cu, whose orbital term is left out, were all too large, by 15 to 216%. For nuclei other than transition-metal guests' own, the method passed its check against 73 measured couplings of 45 centres: HSE06's median error in a coupling's size was 7%, with 65 within 30%. DD-PBE0's was 7%, r²SCAN's 10% and PBEsol's 19%. HSE06's median error in 16 measured quadrupole couplings' sizes was 8%, and 58 of 71 centres had the point group of their source's model. Signs weren't checked, and many of the measured values were read from abstracts or from others' tables. Another 8 measured centres have no finished calculation.", "known_error": "In tests in HSE06 on a few centres, the largest coupling of the atom with the most spin changed by up to 7% in a cell twice as large (5 centres, in SiC, AlN, Si₃N₄ and HfO₂), by up to 3% with a higher cutoff and finer grids (9 centres), and by under 1% when relaxed further (10). In the first two of those tests, weaker couplings changed by up to 11% and 6%. All of those were at the Γ point. For five more centres in smaller cells of InGaZnO₄, In₂O₃ and ZnO, three of them at a mean-value point, the higher cutoff and finer grids changed none by over 4%. In narrower gaps the spin reaches further, and the errors are larger: for Se⁺ in Si, in PBEsol, 512 sites on a mesh changed the nearest Si's coupling by about 20%, and a weaker one by over a factor of two. Each PAW file was tested on a few small radicals or free ions, against all-electron X2C in PySCF in the same functional, with the coupling's operator by our own code. Each isotope below has VASP's error in a for the worst test with s-like spin, and for the worst with pure p or d spin, whose a comes from polarisation alone, where there was such a test. Those errors are percentages of the all-electron HSE06 value, and a positive one lies on the side away from zero. With p or d spin, much of r²SCAN's and PBEsol's difference from HSE06 in a is this error in the core's treatment, so b and the atoms' spins compare the functionals more fairly. The field gradients weren't tested in that way. Quadrupole couplings of B, Zn, Ga, Ge and In may be somewhat off. Searching 61 defects again, with three times the random moves, found a lower state at 7 of their 183 stable charges (4%).", "definitions": "Couplings are for H = S·A·I, with the state's whole spin S, and include the sign of the isotope's magnetic moment. The isotropic part a is the contact term. The axial part b is half of the dipolar principal value of largest size, so an axial tensor has a + 2b along its axis and a − b across it. At g = 2, 28.0 MHz splits a line by 1 mT. Vzz is the electric field gradient's principal value of largest size, and η is |Vxx − Vyy|/|Vzz|. In the methods other than HSE06, b and Vzz are from the principal values whose axes lie nearest to HSE06's. An atom's spin is the net spin, in electrons, of all the space that is nearer to it than to any other atom, so a vacancy's is shared among its neighbours. The parts by angular momentum are those within its PAW sphere, which misses much of a diffuse orbital and can take in some of a neighbour's. Places are in Å from the defect's middle. They and the axes are in the Cartesian frame of the primitive cell below. A small v is a vacancy.", "notes": ["Another state, with S = 0, was relaxed too, and in HSE06 lies 0.21 eV above this one.", "Spin lies in the d shell of Hf and Y. Except in high-spin d⁵ and octahedral d³, the missing orbital term can change its couplings by up to a factor of three, or even their sign.", "The quadrupole coupling of Al may be somewhat too small, through its PAW file."], "structure_in_HSE06": {"in_words": "One Y lies on a 4-fold site of Al, with 5 N at 2.18 to 2.97 Å. One Hf lies on a 4-fold site of Al, with 5 N at 2.08 to 2.85 Å. Those two atoms are 2.92 Å apart.", "atoms_as_element_x_y_z_spin": ["Y -0.73 -0.43 1.19 0.36", "Hf 0.73 0.43 -1.19 0.65", "N 2.48 -0.56 -1.72 0.03", "N 0.76 2.45 -1.71 0.03", "N 1.15 0.68 0.87 0.12", "N -1.04 -0.60 -1.76 0.10", "N -2.62 0.58 0.76 0.04", "N -0.82 -2.58 0.76 0.04", "N -0.78 -0.45 3.49 0.02"]}, "spin_on_all_atoms_by_element": {"HSE06": {"Al": 0.44, "Hf": 0.66, "N": 0.54, "Y": 0.36}, "DD-PBE0": {"Al": 0.45, "Hf": 0.65, "N": 0.54, "Y": 0.36}, "r²SCAN": {"Al": 0.44, "Hf": 0.64, "N": 0.57, "Y": 0.35}, "PBEsol": {"Al": 0.48, "Hf": 0.58, "N": 0.58, "Y": 0.35}, "PBEsol on the mesh": {"Al": 0.47, "Hf": 0.6, "N": 0.56, "Y": 0.37}}, "isotopes": {"¹⁷⁷Hf": {"I": "7/2", "γ/2π_MHz/T": 1.728, "Q_barn": 3.37, "natural_abundance_percent": 18.6, "tests_on_radicals": {"with pure d spin": "none", "with s-like spin": {"all_electron_a_in_HSE06_MHz": 511, "VASP's_error_percent": {"HSE06": 10, "r²SCAN": 10, "PBEsol": 12}}, "VASP's_error_in_b_in_HSE06_percent": -7}}, "⁸⁹Y": {"I": "1/2", "γ/2π_MHz/T": -2.095, "natural_abundance_percent": 100.0, "tests_on_radicals": {"with pure d spin": "none", "with s-like spin": {"all_electron_a_in_HSE06_MHz": -782, "VASP's_error_percent": {"HSE06": 3, "r²SCAN": 4, "PBEsol": 3}}, "VASP's_error_in_b_in_HSE06_percent": 8}}, "²⁷Al": {"I": "5/2", "γ/2π_MHz/T": 11.103, "Q_barn": 0.1466, "natural_abundance_percent": 100.0, "tests_on_radicals": {"with s-like spin": {"all_electron_a_in_HSE06_MHz": 640, "VASP's_error_percent": {"HSE06": -1, "r²SCAN": -5, "PBEsol": 0}}, "with pure p spin": {"all_electron_a_in_HSE06_MHz": -118, "VASP's_error_percent": {"HSE06": 4, "r²SCAN": 11, "PBEsol": -4}}, "VASP's_error_in_b_in_HSE06_percent": 0}}, "¹⁴N": {"I": "1", "γ/2π_MHz/T": 3.078, "Q_barn": 0.02044, "natural_abundance_percent": 99.632, "tests_on_radicals": {"with s-like spin": {"all_electron_a_in_HSE06_MHz": 127, "VASP's_error_percent": {"HSE06": 2, "r²SCAN": 13, "PBEsol": 5}}, "with pure p spin": {"all_electron_a_in_HSE06_MHz": 26.2, "VASP's_error_percent": {"HSE06": 6, "r²SCAN": 67, "PBEsol": 22}}, "VASP's_error_in_b_in_HSE06_percent": 3}}}, "about_the_shells": "No symmetry was imposed on the runs. The approximate point group has those of the crystal's operations that keep the nearby atoms within 0.07 Å (0.2 Å in a flexible network, if its bonds match), and the main spins and their couplings within 15%, in HSE06 or on a mesh if one was run. Spins and tensors are averaged over it, since the supercell and its k-point often have less symmetry than the defect. Where they split like nuclei by more than that, the group found is too low. A shell is the nuclei of one element that lie about as far from the defect's middle and whose principal values match within about 5% of the largest, by symmetry or by chance. Its values are their mean, and its place, neighbours and axis are those of one of them. Only the defect's own atoms, those with the most spin and the most strongly coupled are given, and none that lies nearly as close to the defect's image in the next cell. The values are for one frozen structure, whose spin can be gathered on fewer atoms than ESR finds. A real centre that hops or tunnels between like distortions shows their average, and one on another of the host's sites may differ.", "approximate_point_group": "Cs", "shells": [{"nucleus": "¹⁷⁷Hf", "count": 1, "role": "the defect's own and the one with the most spin in HSE06", "place_Å": "0.73 0.43 -1.19", "neighbours": "5 N at 2.08 to 2.85 Å", "spin_on_each_atom": {"HSE06": 0.655, "DD-PBE0": 0.65, "r²SCAN": 0.635, "PBEsol": 0.584, "PBEsol on the mesh": 0.6}, "spin_in_its_sphere_in_HSE06": {"s": 0.006, "p": 0.021, "d": 0.413}, "isotropic_a_MHz": {"HSE06": 63.7, "DD-PBE0": 63.9, "r²SCAN": 70.5, "PBEsol": 59.5}, "axial_b_MHz": {"HSE06": -7.6, "DD-PBE0": -7.68, "r²SCAN": -7.49, "PBEsol": -7.39, "PBEsol on the mesh": -7.3}, "principal_values_in_HSE06_MHz": [72.9, 69.6, 48.5], "axis_of_b_in_HSE06": "0.49 0.28 0.83"}, {"nucleus": "⁸⁹Y", "count": 1, "role": "the defect's own", "place_Å": "-0.73 -0.43 1.19", "from_the_nearest_atom_with_the_most_spin_Å": 2.92, "neighbours": "5 N at 2.18 to 2.97 Å", "spin_on_each_atom": {"HSE06": 0.361, "DD-PBE0": 0.36, "r²SCAN": 0.354, "PBEsol": 0.353, "PBEsol on the mesh": 0.365}, "spin_in_its_sphere_in_HSE06": {"s": 0.011, "p": 0.06, "d": 0.287, "f": 0.016}, "isotropic_a_MHz": {"HSE06": -16.7, "DD-PBE0": -16.8, "r²SCAN": -14.9, "PBEsol": -15.0, "PBEsol on the mesh": -13.1}, "axial_b_MHz": {"HSE06": -3.48, "DD-PBE0": -3.51, "r²SCAN": -3.57, "PBEsol": -3.23, "PBEsol on the mesh": -3.36}, "principal_values_in_HSE06_MHz": [-23.7, -13.6, -12.8], "axis_of_b_in_HSE06": "-0.11 -0.06 0.99"}, {"nucleus": "²⁷Al", "count": 2, "place_Å": "2.43 -0.44 1.46", "from_the_nearest_atom_with_the_most_spin_Å": 3.27, "neighbours": "4 N at 1.80 to 1.92 Å", "spin_on_each_atom": {"HSE06": 0.015, "DD-PBE0": 0.016, "r²SCAN": 0.014, "PBEsol": 0.018, "PBEsol on the mesh": 0.018}, "spin_in_its_sphere_in_HSE06": {"s": 0.004, "p": 0.004, "d": 0.002}, "isotropic_a_MHz": {"HSE06": 17.1, "DD-PBE0": 17.2, "r²SCAN": 17.9, "PBEsol": 18.7, "PBEsol on the mesh": 15.4}, "axial_b_MHz": {"HSE06": 0.86, "DD-PBE0": 0.87, "r²SCAN": 0.9, "PBEsol": 0.79, "PBEsol on the mesh": 0.84}, "principal_values_in_HSE06_MHz": [18.8, 16.7, 15.7], "axis_of_b_in_HSE06": "0.69 -0.69 0.23", "quadrupole_coupling_eQVzz/h_MHz": {"HSE06": -5.39, "DD-PBE0": -5.38, "r²SCAN": -5.16, "PBEsol": -4.97, "PBEsol on the mesh": -5.08}, "η_in_HSE06": 0.84}, {"nucleus": "²⁷Al", "count": 1, "place_Å": "-0.88 -0.50 -3.61", "from_the_nearest_atom_with_the_most_spin_Å": 3.05, "neighbours": "4 N at 1.86 to 1.93 Å", "spin_on_each_atom": {"HSE06": 0.014, "DD-PBE0": 0.014, "r²SCAN": 0.014, "PBEsol": 0.015, "PBEsol on the mesh": 0.014}, "spin_in_its_sphere_in_HSE06": {"s": 0.004, "p": 0.003, "d": 0.003}, "isotropic_a_MHz": {"HSE06": 17.0, "DD-PBE0": 17.1, "r²SCAN": 18.0, "PBEsol": 18.8, "PBEsol on the mesh": 15.0}, "axial_b_MHz": {"HSE06": 0.65, "DD-PBE0": 0.66, "r²SCAN": 0.7, "PBEsol": 0.43, "PBEsol on the mesh": 0.45}, "principal_values_in_HSE06_MHz": [18.3, 16.3, 16.3], "axis_of_b_in_HSE06": "-0.26 -0.15 0.95", "quadrupole_coupling_eQVzz/h_MHz": {"HSE06": -3.13, "DD-PBE0": -3.13, "r²SCAN": -3.04, "PBEsol": -3.22, "PBEsol on the mesh": -3.19}, "η_in_HSE06": 0.4}, {"nucleus": "²⁷Al", "count": 2, "place_Å": "-2.38 -3.23 1.43", "from_the_nearest_atom_with_the_most_spin_Å": 5.47, "neighbours": "4 N at 1.82 to 1.90 Å", "spin_on_each_atom": {"HSE06": 0.008, "DD-PBE0": 0.008, "r²SCAN": 0.008, "PBEsol": 0.009, "PBEsol on the mesh": 0.009}, "spin_in_its_sphere_in_HSE06": {"s": 0.003, "p": 0.003, "d": 0.001}, "isotropic_a_MHz": {"HSE06": 14.1, "DD-PBE0": 14.3, "r²SCAN": 15.1, "PBEsol": 16.1, "PBEsol on the mesh": 12.7}, "axial_b_MHz": {"HSE06": 0.69, "DD-PBE0": 0.69, "r²SCAN": 0.72, "PBEsol": 0.64, "PBEsol on the mesh": 0.68}, "principal_values_in_HSE06_MHz": [15.5, 13.5, 13.3], "axis_of_b_in_HSE06": "0.89 0.41 -0.21", "quadrupole_coupling_eQVzz/h_MHz": {"HSE06": -4.37, "DD-PBE0": -4.37, "r²SCAN": -4.23, "PBEsol": -4.14, "PBEsol on the mesh": -4.15}, "η_in_HSE06": 0.97}, {"nucleus": "²⁷Al", "count": 2, "place_Å": "-0.80 4.94 1.44", "from_the_nearest_atom_with_the_most_spin_Å": 5.44, "neighbours": "4 N at 1.88 to 1.90 Å", "spin_on_each_atom": {"HSE06": 0.004, "DD-PBE0": 0.004, "r²SCAN": 0.005, "PBEsol": 0.005, "PBEsol on the mesh": 0.004}, "spin_in_its_sphere_in_HSE06": {"s": 0.002, "p": 0.002}, "isotropic_a_MHz": {"PBEsol": 8.19, "PBEsol on the mesh": 6.17}, "axial_b_MHz": {"HSE06": 0.42, "DD-PBE0": 0.43, "r²SCAN": 0.45, "PBEsol": 0.4, "PBEsol on the mesh": 0.38}, "principal_values_in_HSE06_MHz": [8.05, 6.79, 6.75], "axis_of_b_in_HSE06": "-0.03 0.99 0.11", "quadrupole_coupling_eQVzz/h_MHz": {"HSE06": 1.96, "DD-PBE0": 1.96, "r²SCAN": 1.92, "PBEsol": 1.85, "PBEsol on the mesh": 1.84}, "η_in_HSE06": 0.37}, {"nucleus": "¹⁴N", "count": 1, "place_Å": "-1.04 -0.60 -1.76", "from_the_nearest_atom_with_the_most_spin_Å": 2.12, "neighbours": "3 Al at 1.86 to 1.88 Å, 1 Hf at 2.12 Å and 1 Y at 2.97 Å", "spin_on_each_atom": {"HSE06": 0.102, "DD-PBE0": 0.102, "r²SCAN": 0.105, "PBEsol": 0.092, "PBEsol on the mesh": 0.092}, "spin_in_its_sphere_in_HSE06": {"s": 0.003, "p": 0.024}, "isotropic_a_MHz": {"HSE06": 4.27, "DD-PBE0": 4.3, "r²SCAN": 7.24, "PBEsol": 3.47, "PBEsol on the mesh": 1.78}, "core's_part_of_a_in_HSE06_MHz": -0.95, "axial_b_MHz": {"HSE06": -0.88, "DD-PBE0": -0.88, "r²SCAN": -0.91, "PBEsol": -0.69, "PBEsol on the mesh": -0.69}, "principal_values_in_HSE06_MHz": [5.31, 4.99, 2.51], "axis_of_b_in_HSE06": "0.86 0.50 0.13", "quadrupole_coupling_eQVzz/h_MHz": {"HSE06": -0.94, "DD-PBE0": -0.94, "r²SCAN": -0.92, "PBEsol": -0.94, "PBEsol on the mesh": -0.96}, "η_in_HSE06": 0.19}, {"nucleus": "¹⁴N", "count": 1, "place_Å": "1.15 0.68 0.87", "from_the_nearest_atom_with_the_most_spin_Å": 2.12, "neighbours": "2 Al at 1.80 Å, 1 Hf at 2.12 Å and 1 Y at 2.20 Å", "spin_on_each_atom": {"HSE06": 0.118, "DD-PBE0": 0.118, "r²SCAN": 0.119, "PBEsol": 0.116, "PBEsol on the mesh": 0.12}, "spin_in_its_sphere_in_HSE06": {"p": 0.021}, "isotropic_a_MHz": {"HSE06": -0.66, "DD-PBE0": -0.63, "r²SCAN": 1.86, "PBEsol": -0.78, "PBEsol on the mesh": -1.31}, "core's_part_of_a_in_HSE06_MHz": -0.95, "axial_b_MHz": {"HSE06": -0.98, "DD-PBE0": -0.98, "r²SCAN": -1.01, "PBEsol": -0.81, "PBEsol on the mesh": -0.87}, "principal_values_in_HSE06_MHz": [-2.61, 0.45, 0.19], "axis_of_b_in_HSE06": "-0.36 -0.21 0.91", "quadrupole_coupling_eQVzz/h_MHz": {"HSE06": -1.0, "DD-PBE0": -1.0, "r²SCAN": -0.98, "PBEsol": -0.9, "PBEsol on the mesh": -0.91}, "η_in_HSE06": 0.08}], "agreement_between_methods": {"about": "Each is against HSE06. The overlap is 1 − Σ|s − s′|/Σ(|s| + |s′|) over all atoms, and is 1 where their spins are the same. The counts and the mean are over the shells above that have a principal value of 5 MHz or more in HSE06, and the mean is of the changes' sizes, in the principal value whose axis lies nearest to that of HSE06's largest. DD-PBE0 has nearly HSE06's share of exact exchange in this host, so their agreement is little test.", "DD-PBE0": {"overlap_of_the_atoms'_spins": 1.0, "shells_with_the_same_sign_of_a": "7 of 7", "same_strongest_shell": true, "mean_change_in_the_largest_principal_value_percent": 1}, "r²SCAN": {"overlap_of_the_atoms'_spins": 0.98, "shells_with_the_same_sign_of_a": "7 of 7", "same_strongest_shell": true, "mean_change_in_the_largest_principal_value_percent": 14}, "PBEsol": {"overlap_of_the_atoms'_spins": 0.95, "shells_with_the_same_sign_of_a": "7 of 7", "same_strongest_shell": true, "mean_change_in_the_largest_principal_value_percent": 11}}, "host_crystal": {"space_group": "P6_3mc", "primitive_cell_Å": ["3.1071 0.0000 0.0000", "-1.5536 2.6908 0.0000", "0.0000 0.0000 4.9789"], "supercell_matrix": [[-4, 0, 0], [1, -2, 2], [2, 5, 0]], "nearest_image_Å": 12.4}, "run_times": ["a rough start in PBEsol or PBEsol+U, an HSE06 relaxation, and the couplings in HSE06 and then in the three other methods, and in PBEsol on a mesh, in VASP (160 atoms): 3,156 s on 16 vCPUs (AMD EPYC).", "a rough start in PBEsol or PBEsol+U and an HSE06 relaxation of the other state, in VASP (160 atoms): 1,403 s on 16 vCPUs (AMD EPYC)."]}